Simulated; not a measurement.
{"formula": "BiIrSe", "space_group": "P2_13", "property": "electronic permittivity and Born charges", "method": {"name": "HSE06 perturbation theory, with the ions held, on the structure from r²SCAN", "program": "dft", "known_error": "In our tests of HSE06 on 19 crystals without moments, the electronic permittivity was typically 2% from the measured one, and at worst 35% too low."}, "notes": ["Those differ slightly, which adds to the error of any difference between the runs, and can by itself fail a check.", "The structure's stability wasn't tested in HSE06.", "The values leave out spin–orbit coupling.", "The remaining notes are on the crystal's structure and ground state.", "Without spin–orbit coupling, the gap in r²SCAN of a compound of Pb, Bi or Po can be far wider than the real one, as it is in PbTe and Bi₂Te₃.", "With spin–orbit coupling a gap in r²SCAN is usually too narrow, so it needn't be nearer the real one than the gap without."], "caution": "Some of these results are doubtful; see the notes after them.", "structure": {"cell": {"a": 6.345}, "sites": [["Bi", "4a", 0.3703, 0.3703, 0.3703], ["Ir", "4a", 0.0132, 0.0132, 0.0132], ["Se", "4a", 0.6208, 0.6208, 0.6208]], "relaxed_in": "r²SCAN", "starting_structure": "a calculated one from the Materials Project"}, "values": {"electronic_permittivity": null, "refractive_index": null, "principal_refractive_indices": null, "birefringence": null, "reflectance_below_the_gap": null, "electronic_polarisability_Å3_per_formula_unit": null, "electronic_permittivity_tensor": null, "born_charges_e": null}, "ground_state": {"method": "r²SCAN", "program": "dft", "energy_above_hull_meV_per_atom": 0, "magnetic_order": "none"}, "notes_on_the_results": {"notes": ["The numbers that follow are only as calculated, and are too unsure to count as results. The response to a field didn't converge with the k-points of our usual mesh, nor with those of a finer one.", "Electronic permittivity ε∞, with the ions held: 18.13. Well below the gap and above the vibrations, the mean gives a refractive index of 4.257.", "Born charges in e, as means over directions: Bi +3.72 (principal values +3.44, +3.44 and +4.29), Ir −3.77 (principal values −5.61, −2.85 and −2.85), Se +0.04 (principal values −0.31, −0.31 and +0.75).", "Where the gap without exact exchange is narrow or closed, as it is here, HSE06's electronic permittivity can be far off."]}, "run_times": {"this_property": ["HSE06 single point (12 atoms, 32 k-points): 29 s on 16 vCPUs (AMD EPYC).", "HSE06 DFPT permittivity and Born charges with their ground state, 2 runs (12 atoms): 17 min (128 k-points) and 18 min (32 k-points, 144-point k-mesh for the field's response in a reduced basis, 2×2×2 k-mesh for the exact exchange in that response) on 32 vCPUs (AMD EPYC).", "r²SCAN DFPT permittivity and Born charges with their ground state (12 atoms, 32 k-points): 1.9 min on 4 vCPUs (AMD EPYC).", "r²SCAN DFPT permittivity and Born charges with their ground state, 2 runs (12 atoms): 32 s (128 k-points) and 38 s (5×5×5 k-mesh, 5×5×5 k-mesh for the density and further k-points of its own for the field's response) on 16 vCPUs (AMD EPYC).", "Together these used 20 vCPU-hours."]}}